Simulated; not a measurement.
{"material": "Mo(110) on N-ended Ta₂N(−12−11) (ε-Fe₂N structure)", "family": "metal films on conducting carbides and nitrides", "design": {"metal": "Mo(110)", "substrate": "Ta2N(-12-11):N"}, "interface": "Mo(110) on N-ended Ta₂N(−12−11) (ε-Fe₂N structure)", "metal_structure": "bcc", "model": "A clean film on a clean face, at 0 K. It is strained to a common cell with at least six of its atoms to a layer, and never to a smaller one or a multiple of that, even where the two lattices match, so it usually meets the face at many different sites. The work of adhesion is the work to part them, or twice the metal's surface energy if that is less. The contact angle follows from it by the Young–Dupré equation.", "method": "r²SCAN+rVV10 with PAW at 450 eV, in the DFT code. The learned potential PET-MAD searched for the face's reconstruction and the film's placing, and DFT relaxed the lowest that it found, with the ceramic's lower half held and the film's outer layers rigid. There is no dipole correction. Each material's crystal and surface energy, and an insulator's band edges, were calculated once beforehand, and aren't among this design's timed runs.", "check_against_measurements": {"summary": "The work of adhesion was compared with published wetting, mostly read at second hand (Samsonov 1980, Xiao 1996, Nicholas 1998, Frage 2002, and others). Nearly all is of liquid drops, whose works were divided by 0.78, the median ratio of the liquids' measured tensions to the calculated surface energies. Only six pairs on these crystals were scored, too few for a verdict. Changes between Ag, Cu, Co and Ni on TiN were 0.89 J/m² off, against 1.68 for predicting none. The one change of substrate was 2.7 J/m² off, against a single doubtful angle for Co on ZrN, so the least change is supported only for a change of metal. On TiN and TiC, Ag, Cu, Co and Sn came out 0.5 to 1.2 J/m² too high. Pairs that reacted in the laboratory or were disputed were left out, though some are allowed here, such as Co on TiC. The angle was not scored, and the height is unchecked. Those six are all on the rock salt structure. Two that were found later, Cu on Mo₂C and Ag on Ti₂SnC, were missed by 0.1 and 0.2 J/m². The second was calculated to wet fully, so its value is just twice silver's surface energy. The other structures are unchecked, as are films of Sb, Bi and compounds.", "properties": {"work of adhesion": {"bar": "missed, with an error in a change of 1.30 J/m² where at most 0.45 was allowed, on 4 independent changes where 8 were needed", "least_change_taken_as_resolved": "1.5 J/m²"}}}, "known_limit": "The work to part is the strained film's, while the metal's surface energy is the unstrained one. The contact angle, the cap on the work of adhesion and any interface energy therefore mix the two, and may be biased where the strain changes the film's area by over 5%, as it does in this cell. The size of that bias wasn't calculated.", "warnings": ["This face's ending names its highest atoms, or an ionic crystal's highest cation, which needn't make up its whole outer plane."], "work_of_adhesion_J_per_m2": 4.27, "work_to_part_J_per_m2": 4.27, "work_to_part_before_sides_relax_J_per_m2": 5.06, "work_to_part_by_PET_MAD_J_per_m2": 3.9, "given_back_as_sides_relax_J_per_m2": {"film": 0.21, "ceramic": 0.58}, "contact_angle_degrees": 74, "metal_surface_energy_J_per_m2": 3.37, "ceramic_surface_energy_mean_of_both_faces_J_per_m2": 2.78, "first_layer_above_highest_ceramic_atom_angstrom": 1.48, "first_layer_to_nearest_ceramic_atom": {"Mo–Ta": {"least_angstrom": 2.62, "mean_angstrom": 2.86, "film_atoms": 16, "film_atoms_near_the_least": 13, "near_means_within_angstrom": 0.35}, "Mo–N": {"least_angstrom": 2.03, "mean_angstrom": 2.83, "film_atoms": 16, "film_atoms_near_the_least": 6, "near_means_within_angstrom": 0.35}}, "in_the_top_angstrom_of_a_cell_of_the_bare_face": "3 N and 2 Ta", "area_angstrom2": 102.1, "film_principal_strains": [-0.0199, -0.0681], "angle_as_laid_between_film_shortest_in_plane_bond_and_face_shortest_repeat_degrees": 9.6, "k_mesh": [4, 2, 1], "crystals": ["Ta₂N is indexed in P-31m, with a = 5.279 Å, c = 4.921 Å, as DFT relaxed it. It started from the Materials Project's entry mp-1079438, which PET-MAD relaxed first."], "structure_relaxed_by_PET_MAD": {"cell_angstrom": [[7.217, 0.0, 0.0], [2.849, 14.149, 0.0], [0.0, 0.0, 27.618]], "elements": ["Ta", "Ta", "Ta", "Ta", "Ta", "Ta", "N", "N", "N", "N", "Ta", "Ta", "Ta", "Ta", "Ta", "Ta", "N", "N", "Ta", "Ta", "Ta", "Ta", "Ta", "Ta", "N", "N", "N", "N", "Ta", "Ta", "Ta", "Ta", "Ta", "Ta", "N", "N", "Ta", "Ta", "Ta", "Ta", "Ta", "Ta", "N", "N", "N", "N", "Ta", "Ta", "Ta", "Ta", "Ta", "Ta", "N", "N", "Ta", "Ta", "Ta", "Ta", "Ta", "Ta", "N", "N", "N", "N", "Ta", "Ta", "Ta", "Ta", "Ta", "Ta", "N", "N", "Mo", "Mo", "Mo", "Mo", "Mo", "Mo", "Mo", "Mo", "Mo", "Mo", "Mo", "Mo", "Mo", "Mo", "Mo", "Mo", "Mo", "Mo", "Mo", "Mo", "Mo", "Mo", "Mo", "Mo", "Mo", "Mo", "Mo", "Mo", "Mo", "Mo", "Mo", "Mo", "Mo", "Mo", "Mo", "Mo", "Mo", "Mo", "Mo", "Mo", "Mo", "Mo", "Mo", "Mo", "Mo", "Mo", "Mo", "Mo", "Mo", "Mo", "Mo", "Mo", "Mo", "Mo", "Mo", "Mo", "Mo", "Mo", "Mo", "Mo", "Mo", "Mo", "Mo", "Mo"], "positions_angstrom": [[1.958, 1.602, 5.676], [3.382, 8.676, 5.676], [7.266, 3.865, 5.649], [8.69, 10.94, 5.649], [5.224, 6.359, 5.649], [6.648, 13.434, 5.649], [7.007, 1.796, 5.5], [8.431, 8.871, 5.5], [3.145, 6.513, 5.501], [4.569, 13.588, 5.501], [2.906, 4.387, 5.88], [4.33, 11.462, 5.88], [4.875, 1.981, 5.88], [6.3, 9.056, 5.88], [8.278, 6.776, 5.95], [9.702, 13.851, 5.95], [6.759, 5.533, 6.813], [8.183, 12.608, 6.813], [5.252, 4.3, 7.81], [6.677, 11.374, 7.81], [7.16, 1.908, 7.843], [8.584, 8.983, 7.843], [3.284, 6.642, 7.844], [4.708, 13.716, 7.844], [3.113, 4.486, 7.971], [4.538, 11.561, 7.971], [5.013, 2.166, 7.97], [6.437, 9.24, 7.97], [4.836, 0.018, 8.198], [6.26, 7.093, 8.198], [0.973, 4.736, 8.197], [2.398, 11.811, 8.197], [2.894, 2.368, 8.208], [4.318, 9.442, 8.208], [1.424, 1.166, 9.18], [2.849, 8.241, 9.18], [8.584, 7.021, 10.173], [9.995, 14.074, 10.164], [3.354, 4.675, 10.171], [4.688, 11.718, 10.181], [5.262, 2.318, 10.172], [6.638, 9.412, 10.2], [5.005, 0.182, 10.338], [6.481, 7.271, 10.407], [1.21, 4.899, 10.385], [2.554, 11.97, 10.423], [0.952, 2.778, 10.47], [2.342, 9.847, 10.493], [2.872, 0.395, 10.508], [4.343, 7.452, 10.472], [6.28, 5.129, 10.577], [7.631, 12.195, 10.582], [4.785, 3.889, 11.572], [6.125, 10.994, 11.615], [3.319, 2.651, 12.547], [4.634, 9.769, 12.661], [5.09, 0.325, 12.49], [6.617, 7.44, 12.637], [1.513, 4.984, 12.567], [2.67, 12.082, 12.672], [1.191, 2.894, 12.596], [2.509, 9.935, 12.581], [2.962, 0.582, 12.717], [4.507, 7.661, 12.53], [4.415, 5.558, 12.897], [5.553, 12.675, 12.834], [6.357, 3.267, 12.856], [7.649, 10.152, 12.871], [0.834, 0.856, 12.788], [2.444, 7.824, 12.841], [8.211, 6.559, 13.708], [9.42, 13.921, 13.758], [10.467, 6.046, 15.317], [8.004, 5.126, 15.311], [5.643, 4.227, 15.302], [10.478, 3.422, 15.207], [10.666, 8.635, 15.413], [8.175, 7.833, 15.288], [5.681, 6.828, 15.397], [10.844, 11.199, 15.306], [8.394, 10.405, 15.442], [5.906, 9.394, 15.221], [10.881, 13.823, 15.247], [8.35, 12.936, 15.216], [13.226, 12.012, 15.334], [8.113, 2.482, 15.228], [8.556, 15.678, 15.062], [13.28, 14.813, 14.953], [11.718, 5.047, 17.602], [9.297, 4.177, 17.554], [6.874, 3.262, 17.552], [4.441, 2.388, 17.49], [11.813, 7.723, 17.62], [9.361, 6.835, 17.612], [6.938, 5.945, 17.604], [11.919, 10.38, 17.619], [9.485, 9.501, 17.643], [7.028, 8.611, 17.627], [12.01, 13.034, 17.59], [9.571, 12.177, 17.598], [7.132, 11.259, 17.608], [12.094, 15.671, 17.474], [9.647, 14.796, 17.509], [7.208, 13.929, 17.485], [10.564, 5.949, 19.895], [8.131, 5.065, 19.895], [5.698, 4.18, 19.895], [10.481, 3.296, 19.895], [10.648, 8.602, 19.895], [8.214, 7.718, 19.895], [5.781, 6.833, 19.895], [10.731, 11.255, 19.895], [8.297, 10.371, 19.895], [5.864, 9.486, 19.895], [10.814, 13.908, 19.895], [8.38, 13.024, 19.895], [13.164, 12.139, 19.895], [8.048, 2.412, 19.895], [8.464, 15.677, 19.895], [13.247, 14.792, 19.895], [11.739, 5.065, 22.118], [9.306, 4.18, 22.118], [6.873, 3.296, 22.118], [4.44, 2.412, 22.118], [11.823, 7.718, 22.118], [9.389, 6.833, 22.118], [6.956, 5.949, 22.118], [11.906, 10.371, 22.118], [9.472, 9.486, 22.118], [7.039, 8.602, 22.118], [11.989, 13.024, 22.118], [9.556, 12.139, 22.118], [7.122, 11.255, 22.118], [12.072, 15.677, 22.118], [9.639, 14.792, 22.118], [7.205, 13.908, 22.118]]}, "structure_relaxed_by_DFT": {"cell_angstrom": [[7.217, 0.0, 0.0], [2.849, 14.149, 0.0], [0.0, 0.0, 27.618]], "elements": ["Ta", "Ta", "Ta", "Ta", "Ta", "Ta", "N", "N", "N", "N", "Ta", "Ta", "Ta", "Ta", "Ta", "Ta", "N", "N", "Ta", "Ta", "Ta", "Ta", "Ta", "Ta", "N", "N", "N", "N", "Ta", "Ta", "Ta", "Ta", "Ta", "Ta", "N", "N", "Ta", "Ta", "Ta", "Ta", "Ta", "Ta", "N", "N", "N", "N", "Ta", "Ta", "Ta", "Ta", "Ta", "Ta", "N", "N", "Ta", "Ta", "Ta", "Ta", "Ta", "Ta", "N", "N", "N", "N", "Ta", "Ta", "Ta", "Ta", "Ta", "Ta", "N", "N", "Mo", "Mo", "Mo", "Mo", "Mo", "Mo", "Mo", "Mo", "Mo", "Mo", "Mo", "Mo", "Mo", "Mo", "Mo", "Mo", "Mo", "Mo", "Mo", "Mo", "Mo", "Mo", "Mo", "Mo", "Mo", "Mo", "Mo", "Mo", "Mo", "Mo", "Mo", "Mo", "Mo", "Mo", "Mo", "Mo", "Mo", "Mo", "Mo", "Mo", "Mo", "Mo", "Mo", "Mo", "Mo", "Mo", "Mo", "Mo", "Mo", "Mo", "Mo", "Mo", "Mo", "Mo", "Mo", "Mo", "Mo", "Mo", "Mo", "Mo", "Mo", "Mo", "Mo", "Mo"], "positions_angstrom": [[1.958, 1.602, 5.676], [3.382, 8.676, 5.676], [7.266, 3.865, 5.649], [8.69, 10.94, 5.649], [5.224, 6.359, 5.649], [6.648, 13.434, 5.649], [7.007, 1.796, 5.5], [8.431, 8.871, 5.5], [3.145, 6.513, 5.501], [4.569, 13.588, 5.501], [2.906, 4.387, 5.88], [4.33, 11.462, 5.88], [4.875, 1.981, 5.88], [6.3, 9.056, 5.88], [8.278, 6.776, 5.95], [9.702, 13.851, 5.95], [6.759, 5.533, 6.813], [8.183, 12.608, 6.813], [5.252, 4.3, 7.81], [6.677, 11.374, 7.81], [7.16, 1.908, 7.843], [8.584, 8.983, 7.843], [3.284, 6.642, 7.844], [4.708, 13.716, 7.844], [3.113, 4.486, 7.971], [4.538, 11.561, 7.971], [5.013, 2.166, 7.97], [6.437, 9.24, 7.97], [4.836, 0.018, 8.198], [6.26, 7.093, 8.198], [0.973, 4.736, 8.197], [2.398, 11.811, 8.197], [2.894, 2.368, 8.208], [4.318, 9.442, 8.208], [1.424, 1.166, 9.18], [2.849, 8.241, 9.18], [8.597, 7.029, 10.166], [10.0, 14.082, 10.158], [3.355, 4.686, 10.159], [4.702, 11.728, 10.173], [5.272, 2.324, 10.147], [6.666, 9.41, 10.179], [5.022, 0.175, 10.33], [6.49, 7.26, 10.375], [1.2, 4.909, 10.355], [2.56, 11.98, 10.39], [0.957, 2.783, 10.463], [2.364, 9.845, 10.49], [2.886, 0.395, 10.489], [4.35, 7.449, 10.469], [6.274, 5.125, 10.539], [7.641, 12.186, 10.559], [4.781, 3.871, 11.535], [6.14, 10.982, 11.582], [3.305, 2.651, 12.513], [4.643, 9.756, 12.612], [5.128, 0.328, 12.455], [6.634, 7.444, 12.584], [1.476, 4.972, 12.514], [2.69, 12.087, 12.624], [1.196, 2.888, 12.605], [2.526, 9.93, 12.577], [3.001, 0.572, 12.689], [4.537, 7.64, 12.524], [4.449, 5.522, 12.895], [5.549, 12.65, 12.821], [6.322, 3.203, 12.836], [7.658, 10.09, 12.851], [0.865, 0.838, 12.735], [2.45, 7.784, 12.777], [8.219, 6.504, 13.703], [9.425, 13.912, 13.754], [10.452, 6.032, 15.284], [7.978, 5.105, 15.303], [5.628, 4.216, 15.252], [10.476, 3.393, 15.165], [10.649, 8.648, 15.327], [8.172, 7.861, 15.211], [5.669, 6.84, 15.335], [10.842, 11.207, 15.27], [8.376, 10.442, 15.427], [5.881, 9.403, 15.168], [10.913, 13.813, 15.217], [8.356, 12.952, 15.228], [13.223, 12.037, 15.325], [8.09, 2.486, 15.197], [8.559, 15.654, 15.081], [13.283, 14.848, 14.886], [11.703, 5.056, 17.561], [9.289, 4.178, 17.537], [6.863, 3.277, 17.537], [4.433, 2.406, 17.469], [11.805, 7.733, 17.568], [9.35, 6.834, 17.562], [6.928, 5.953, 17.564], [11.914, 10.377, 17.588], [9.477, 9.49, 17.601], [7.022, 8.612, 17.585], [12.0, 13.035, 17.561], [9.57, 12.181, 17.574], [7.126, 11.26, 17.592], [12.084, 15.672, 17.446], [9.638, 14.804, 17.486], [7.201, 13.931, 17.459], [10.556, 5.952, 19.859], [8.123, 5.068, 19.859], [5.69, 4.184, 19.859], [10.473, 3.299, 19.859], [10.639, 8.605, 19.859], [8.206, 7.721, 19.859], [5.773, 6.837, 19.859], [10.722, 11.258, 19.859], [8.289, 10.374, 19.859], [5.856, 9.49, 19.859], [10.805, 13.911, 19.859], [8.372, 13.027, 19.859], [13.156, 12.143, 19.859], [8.04, 2.415, 19.859], [8.455, 15.68, 19.859], [13.239, 14.796, 19.859], [11.731, 5.068, 22.082], [9.298, 4.184, 22.082], [6.864, 3.299, 22.082], [4.431, 2.415, 22.082], [11.814, 7.721, 22.082], [9.381, 6.837, 22.082], [6.948, 5.952, 22.082], [11.897, 10.374, 22.082], [9.464, 9.49, 22.082], [7.031, 8.605, 22.082], [11.98, 13.027, 22.082], [9.547, 12.143, 22.082], [7.114, 11.258, 22.082], [12.064, 15.68, 22.082], [9.63, 14.796, 22.082], [7.197, 13.911, 22.082]]}, "run_times": ["search of a film's placings with PET-MAD (136 atoms): 113 s on 16 vCPUs (AMD EPYC).", "r²SCAN+rVV10 relaxation of a slab, 5 runs (64 to 136 atoms): 62 to 482 s each on 16 vCPUs (AMD EPYC, Intel Xeon)."]}